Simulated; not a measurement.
{"formula": "Ti2Mn2Ir2GaAl", "space_group": "C222", "property": "relaxed structure and formation energy", "method": {"name": "r²SCAN", "program": "dft", "known_error": "On alloys and other crystals with few anions or none in our tests, it missed measured formation enthalpies by 0.05 eV per atom and volumes by 1.5% on average. Its competing phases and elements may have used any of our builds. Put on one zero, their energies agreed within 0.13 meV per atom in nine of ten, but about one magnetic run in fifty ended in another state."}, "notes": ["A learned potential took the relaxation's first steps, and DFT finished it. No distortion of lower symmetry was looked for, except any that an order of spins or orbitals brings, so the crystal may be unstable against one.", "The values with spin–orbit coupling rest on a further run, with no atom moved and the spins started along c. All the others leave it out.", "The hull is built from a list of measured and predicted phases of these elements, in the same method. Most of those were relaxed by a learned potential and then loosely by DFT, which in a few left the potential's cell as it was.", "In our tests the cohesive energies of 22 transition metals missed by 0.4 eV per atom on average, and a compound carries its elements' errors in proportion.", "A label such as Ti1 counts that element's sites, in the structure's order.", "Our list of phases has no other structure of this formula, so none was compared.", "Its gap is called direct or indirect in the zone of the magnetic cell, which is 4 times as large as the crystal's primitive cell and folds its bands.", "r²SCAN can choose the wrong magnetic order, or give one to a crystal that really has none."], "caution": "Some of these results are doubtful; see the notes after them.", "values": {"formation_energy_eV_per_atom": -0.689, "energy_above_hull_meV_per_atom": 13, "cohesive_energy_eV_per_atom": 5.25, "band_gap_eV": 0.09, "gap_is_direct": false, "least_direct_gap_eV": 0.13, "density_g_per_cm3": 9.89, "volume_Å3_per_atom": 14.41, "magnetic_order": "antiferromagnetic", "kind_of_order_is_decided_in_this_method": true, "net_moment_μB_per_formula_unit": 0.0, "formation_energy_with_spin_orbit_eV_per_atom": -0.684, "band_gap_with_spin_orbit_eV": 0.09, "dimensions_of_bonding": 3, "is_polar": false, "nearest_neighbours_Å": {"Ir–Al": 2.64, "Ti–Ir": 2.64, "Mn–Ga": 2.65, "Ti–Mn": 2.65}, "neighbours": {"Ti1": "4 Mn at 2.65 Å, 4 Ir at 2.67 Å, 4 Ga (2 at 2.94 and 2 at 3.12 Å) and 2 Al at 3.14 Å", "Ti2": "4 Ir at 2.64 Å, 4 Mn at 2.66 Å, 4 Al (2 at 2.94 and 2 at 3.12 Å) and 2 Ga at 3.14 Å", "Mn": "4 Ti (2 at 2.65 and 2 at 2.66 Å), 2 Ga at 2.65 Å, 2 Al at 2.66 Å and 6 Ir (2 at 2.94, 3 at 3.12 and 1 at 3.15 Å)", "Ir": "2 Al at 2.64 Å, 4 Ti (2 at 2.64 and 2 at 2.67 Å), 2 Ga at 2.67 Å and 6 Mn (2 at 2.94, 3 at 3.12 and 1 at 3.15 Å)", "Ga": "4 Mn at 2.65 Å, 4 Ir at 2.67 Å and 6 Ti (2 at 2.94, 2 at 3.12 and 2 at 3.14 Å)", "Al": "4 Ir at 2.64 Å, 4 Mn at 2.66 Å and 6 Ti (2 at 2.94, 2 at 3.12 and 2 at 3.14 Å)"}, "lowest_mixture_of_other_formulas": [{"formula": "TiMnIrAl", "space_group": "I-4m2", "share_of_atoms": 0.417, "formation_energy_eV_per_atom": -0.745, "structure_is_from": "OQMD"}, {"formula": "TiIrGa", "space_group": "P-62m", "share_of_atoms": 0.25, "formation_energy_eV_per_atom": -0.865, "structure_is_from": "Alexandria"}, {"formula": "Mn3Ga", "space_group": "I4/mmm", "share_of_atoms": 0.167, "formation_energy_eV_per_atom": -0.172, "structure_is_from": "the Materials Project"}, {"formula": "Ir2TiAl", "space_group": "I4/mmm", "share_of_atoms": 0.083, "formation_energy_eV_per_atom": -1.078, "structure_is_from": "OQMD"}, {"formula": "Ti2MnIr", "space_group": "Fm-3m", "share_of_atoms": 0.083, "formation_energy_eV_per_atom": -0.682, "structure_is_from": "the Materials Project"}], "energy_above_that_mixture_meV_per_atom": 13}, "structure": {"cell": {"a": 5.88, "b": 6.249, "c": 6.277}, "sites": [["Ti", "2a", 0, 0, 0], ["Ti", "2c", 0.5, 0, 0.5], ["Mn", "4k", 0.25, 0.25, 0.7515], ["Ir", "4k", 0.25, 0.25, 0.2539], ["Ga", "2b", 0, 0.5, 0], ["Al", "2d", 0, 0, 0.5]], "relaxed_in": "r²SCAN", "before_relaxation": {"source": "a calculated one from the Open Quantum Materials Database", "space_group": "P-4m2", "cell": {"a": 4.26, "c": 6.025}, "sites": [["Ti", "1a", 0, 0, 0], ["Ti", "1c", 0.5, 0.5, 0.5], ["Mn", "2g", 0, 0.5, 0.2501], ["Ir", "2g", 0, 0.5, 0.7462], ["Ga", "1b", 0.5, 0.5, 0], ["Al", "1d", 0, 0, 0.5]]}}, "notes_on_the_results": {"notes": ["The crystal's relaxation began in space group P-4m2 with 8 atoms in the primitive cell, and didn't keep that symmetry.", "The formation energy is relative to ω-Ti (lower in r²SCAN than its usual form), antiferromagnetic δ-Mn (lower in r²SCAN than its usual form), fcc Ir, α-Ga and fcc Al.", "Spin–orbit coupling changes the gap by at most a third, and on average narrows the direct gaps by under a third of the least one, so the bands are taken not to be inverted by it. Its band edges weren't searched for again with spin–orbit coupling, so its gap with that may be too wide.", "Calculated moments can open a gap as narrow as this crystal's in one that is really a metal, as r²SCAN's do in TaSe₂, though a real gap may also be wider."]}, "run_times": {"relaxation_and_ground_state": ["The learned potential PET-OMat, first guess at the structure, which DFT may not use (8 atoms): 11 s on 4 vCPUs (AMD EPYC).", "r²SCAN single point, 2 runs (8 atoms, spin-polarised): 27 s (96 k-points) and 50 s (392 k-points, light settings) on 4 vCPUs (AMD EPYC).", "r²SCAN relaxation, 5 runs (spin-polarised): from 20 s (8 atoms, 392 k-points, 6 steps) to 2.3 min (32 atoms, 90 k-points, 6 steps) on 16 vCPUs (AMD EPYC), summing to 5.5 min.", "r²SCAN single point, 8 runs (spin-polarised): from 21 s (8 atoms, 400 k-points, light settings) to 49 s (8 atoms, 768 k-points) on 4 vCPUs (AMD EPYC), summing to 4.3 min.", "r²SCAN single point, 13 runs (spin-polarised): from 16 s (16 atoms, 200 k-points, light settings) to 75 s (32 atoms, 192 k-points) on 16 vCPUs (AMD EPYC), summing to 8.2 min.", "r²SCAN single point with band energies, 5 runs (32 atoms, spin-polarised): from 34 s (36 k-points, bands at 14 k-points) to 2.9 min (192 k-points, bands at 85 k-points) on 16 vCPUs (AMD EPYC), summing to 7.7 min.", "r²SCAN+SOC single point with band energies (32 atoms, 36 k-points, bands at 14 k-points): 2.0 min on 16 vCPUs (AMD EPYC).", "Together these used 6.6 vCPU-hours."]}}